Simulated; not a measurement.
{"formula": "Mg2SnNb2O8", "space_group": "C2/c", "property": "phonon spectrum", "method": {"name": "harmonic phonons by finite displacements in r²SCAN", "program": "Our DFT code for the forces and phonopy 4.13 for the dynamical matrices, with our own scripts for the force constants, their interpolation and the sums", "known_error": "In our tests of r²SCAN, 11 of 136 crystals with a measured structure had an imaginary mode, and in 7 crystals whose lowest mode was at 20i to 73i cm⁻¹, VASP's lay within 9 cm⁻¹ of it. Those tests had phonopy's usual interpolation, and not this one, which hasn't been tested against measurement. It's least sure for the softest sound waves, which it can make too stiff or too soft, above all in layers, chains or molecules."}, "notes": ["The force constants are from frozen waves at 6 distinct wavevectors, on a superlattice that is at least 10 Å across.", "The LO–TO splitting is from Born charges and ε∞ found by perturbation theory in our DFT code with r²SCAN.", "The optical frequencies at Γ are without the shift of the longitudinal modes.", "The zone's boundary is listed only where a wave doubles the cell.", "A negative frequency is an imaginary one.", "Wavevectors q are in the reciprocal axes of the conventional cell.", "The values leave out spin–orbit coupling.", "The remaining notes are on the crystal's structure and ground state.", "The gap in r²SCAN is typically 20 to 30% too narrow, by our tests."], "caution": "Some of these results are doubtful; see the notes after them.", "structure": {"cell": {"a": 20.671, "b": 5.995, "c": 5.234, "beta": 91.21}, "sites": [["Mg", "8f", 0.2314, 0.1387, 0.2453], ["Sn", "4e", 0, 0.1991, 0.25], ["Nb", "8f", 0.1269, 0.3254, 0.7281], ["O", "8f", 0.0695, 0.1159, 0.6117], ["O", "8f", 0.0834, 0.4186, 0.032], ["O", "8f", 0.1926, 0.3889, 0.4504], ["O", "8f", 0.1957, 0.1456, 0.8825]], "relaxed_in": "r²SCAN", "starting_structure": "a calculated one from the Materials Project"}, "values": {"has_imaginary_modes": true, "most_imaginary_frequency_cm-1": -62, "most_imaginary_at": "q = (1/2, 1/2, 0)", "highest_frequency_cm-1": 820, "optical_frequencies_at_gamma_cm-1": [-58, 48, 52, 65, 87, 96, 100, 103, 106, 118, 120, 141, 150, 162, 181, 183, 191, 194, 208, 209, 214, 217, 224, 231, 235, 237, 240, 250, 262, 264, 274, 276, 287, 290, 316, 323, 330, 335, 342, 353, 358, 365, 378, 383, 400, 401, 403, 417, 423, 454, 455, 459, 462, 465, 485, 504, 507, 508, 515, 532, 533, 576, 577, 578, 594, 595, 599, 647, 649, 664, 750, 785, 786, 786, 793], "highest_longitudinal_frequency_at_gamma_cm-1": 820, "frequencies_at_zone_boundary_cm-1": {"q = (1/2, 1/2, 0)": [-62, -28, 51, 70, 70, 76, 84, 89, 94, 98, 100, 113, 131, 138, 151, 157, 160, 172, 173, 184, 203, 211, 213, 221, 227, 233, 238, 241, 252, 258, 258, 261, 272, 274, 279, 280, 288, 288, 310, 340, 344, 345, 358, 358, 383, 385, 392, 394, 406, 406, 416, 418, 446, 455, 455, 466, 470, 473, 489, 495, 516, 524, 534, 535, 569, 571, 577, 596, 632, 641, 656, 699, 707, 728, 783, 784, 791, 807], "q = (1, 0, 0)": [-60, 33, 35, 40, 45, 76, 80, 81, 87, 89, 101, 107, 123, 126, 134, 150, 173, 176, 182, 194, 200, 211, 217, 219, 220, 223, 239, 241, 242, 244, 252, 256, 258, 264, 286, 293, 315, 319, 324, 332, 334, 338, 340, 356, 367, 378, 398, 400, 405, 412, 440, 445, 451, 456, 460, 469, 473, 490, 493, 506, 509, 517, 531, 547, 572, 582, 588, 591, 606, 612, 630, 672, 754, 773, 785, 786, 797, 806], "q = (1/2, 1/2, 1/2)": [-45, -42, 33, 34, 84, 86, 87, 95, 106, 114, 122, 126, 139, 140, 163, 174, 184, 189, 195, 197, 204, 206, 210, 215, 222, 226, 227, 239, 239, 244, 252, 255, 256, 268, 287, 294, 297, 308, 321, 323, 331, 335, 342, 351, 374, 376, 380, 383, 392, 398, 414, 420, 438, 448, 453, 467, 477, 488, 499, 509, 516, 520, 548, 552, 555, 557, 615, 618, 636, 647, 655, 686, 687, 701, 780, 788, 793, 800], "q = (1, 0, 1/2)": [-18, -18, 48, 48, 79, 79, 89, 89, 100, 100, 129, 129, 143, 143, 161, 161, 167, 167, 183, 183, 193, 193, 211, 211, 218, 218, 248, 248, 249, 249, 257, 257, 264, 264, 282, 282, 290, 290, 310, 310, 339, 339, 356, 356, 369, 369, 385, 385, 400, 400, 416, 416, 451, 451, 478, 478, 487, 487, 494, 494, 507, 507, 547, 547, 574, 574, 605, 605, 650, 650, 665, 665, 710, 710, 778, 778, 795, 795], "q = (0, 0, 1/2)": [-13, -13, 47, 47, 81, 81, 93, 93, 105, 105, 124, 124, 135, 135, 159, 159, 162, 162, 180, 180, 195, 195, 215, 215, 222, 222, 231, 231, 255, 255, 260, 260, 262, 262, 283, 283, 302, 302, 309, 309, 340, 340, 351, 351, 366, 366, 387, 387, 394, 394, 426, 426, 451, 451, 474, 474, 486, 486, 499, 499, 504, 504, 546, 546, 576, 576, 615, 615, 625, 625, 687, 687, 704, 704, 785, 785, 789, 789]}, "dispersion_cm-1": {"(ζ, 0, 0)": {"ζ = 0": [-58, 0, 0, 0, 48, 55, 65, 87, 100, 103, 105, 106, 118, 137, 141, 150, 181, 183, 186, 194, 206, 209, 214, 214, 217, 224, 234, 235, 237, 240, 250, 261, 264, 274, 279, 287, 316, 316, 323, 330, 335, 342, 353, 358, 365, 378, 400, 401, 403, 417, 423, 443, 454, 459, 462, 463, 465, 489, 507, 507, 508, 515, 532, 561, 576, 577, 578, 594, 595, 610, 647, 664, 750, 780, 785, 786, 793, 807], "ζ = 1/2*": [-59, 20, 22, 46, 47, 55, 70, 81, 92, 97, 107, 108, 120, 131, 142, 150, 172, 181, 184, 193, 202, 212, 214, 215, 220, 224, 235, 237, 241, 245, 250, 257, 264, 265, 286, 289, 315, 318, 323, 331, 334, 341, 346, 357, 366, 378, 400, 400, 404, 414, 433, 444, 453, 457, 461, 467, 467, 490, 501, 506, 509, 516, 531, 553, 574, 581, 584, 590, 604, 608, 639, 669, 752, 777, 785, 786, 795, 806], "ζ = 1": [-60, 33, 35, 40, 45, 76, 80, 81, 87, 89, 101, 107, 123, 126, 134, 150, 173, 176, 182, 194, 200, 211, 217, 219, 220, 223, 239, 241, 242, 244, 252, 256, 258, 264, 286, 293, 315, 319, 324, 332, 334, 338, 340, 356, 367, 378, 398, 400, 405, 412, 440, 445, 451, 456, 460, 469, 473, 490, 493, 506, 509, 517, 531, 547, 572, 582, 588, 591, 606, 612, 630, 672, 754, 773, 785, 786, 797, 806]}, "(0, ζ, 0)": {"ζ = 0": [-58, 0, 0, 0, 52, 65, 76, 87, 96, 100, 103, 118, 120, 125, 141, 151, 162, 181, 183, 191, 194, 208, 209, 214, 218, 231, 235, 236, 237, 240, 257, 264, 266, 274, 276, 287, 290, 316, 323, 330, 335, 342, 358, 365, 369, 378, 383, 400, 401, 403, 423, 438, 454, 455, 462, 465, 485, 489, 504, 508, 514, 515, 532, 533, 576, 577, 578, 595, 599, 636, 647, 649, 748, 750, 786, 786, 793, 815], "ζ = 1/3*": [-66, 16, 48, 60, 66, 78, 82, 91, 103, 106, 111, 112, 115, 134, 148, 159, 164, 173, 173, 176, 199, 205, 213, 223, 224, 230, 238, 242, 245, 249, 260, 262, 268, 272, 284, 285, 293, 296, 314, 337, 338, 348, 357, 360, 366, 388, 391, 391, 397, 413, 417, 440, 447, 451, 456, 467, 467, 482, 492, 496, 515, 521, 532, 534, 570, 575, 577, 591, 636, 637, 647, 681, 715, 747, 783, 785, 786, 812], "ζ = 1/2*": [-62, -23, 51, 69, 74, 78, 83, 84, 91, 99, 100, 113, 130, 144, 149, 155, 163, 166, 175, 186, 203, 209, 214, 223, 224, 234, 237, 241, 253, 256, 260, 261, 270, 277, 277, 279, 284, 301, 302, 340, 341, 349, 355, 362, 378, 387, 392, 394, 405, 407, 415, 420, 446, 455, 455, 466, 467, 477, 486, 496, 516, 524, 532, 537, 568, 574, 576, 596, 632, 641, 656, 700, 706, 728, 781, 786, 790, 807], "ζ = 1": [-60, 33, 35, 40, 45, 76, 80, 81, 87, 89, 101, 107, 123, 126, 134, 150, 173, 176, 182, 194, 200, 211, 217, 219, 220, 223, 239, 241, 242, 244, 252, 256, 258, 264, 286, 293, 315, 319, 324, 332, 334, 338, 340, 356, 367, 378, 398, 400, 405, 412, 440, 445, 451, 456, 460, 469, 473, 490, 493, 506, 509, 517, 531, 547, 572, 582, 588, 591, 606, 612, 630, 672, 754, 773, 785, 786, 797, 806]}, "(0, 0, ζ)": {"ζ = 0": [-58, 0, 0, 0, 48, 65, 78, 87, 100, 100, 103, 106, 118, 120, 141, 150, 164, 181, 183, 192, 194, 209, 213, 214, 217, 224, 235, 237, 240, 250, 254, 261, 264, 274, 278, 287, 316, 323, 330, 335, 335, 342, 353, 358, 365, 380, 400, 401, 403, 403, 417, 423, 454, 459, 462, 465, 468, 486, 507, 508, 515, 515, 532, 570, 576, 577, 578, 594, 595, 635, 647, 664, 750, 750, 785, 786, 793, 795], "ζ = 1/4*": [-50, 39, 41, 60, 62, 77, 88, 90, 100, 106, 106, 122, 131, 133, 147, 157, 164, 171, 189, 191, 192, 193, 200, 214, 220, 227, 234, 237, 249, 253, 255, 262, 263, 274, 277, 290, 294, 307, 312, 329, 330, 341, 350, 355, 363, 383, 387, 402, 403, 415, 421, 431, 435, 459, 465, 469, 476, 479, 500, 505, 510, 513, 536, 559, 568, 582, 599, 604, 621, 630, 654, 669, 723, 748, 783, 785, 788, 791], "ζ = 1/2": [-13, -13, 47, 47, 81, 81, 93, 93, 105, 105, 124, 124, 135, 135, 159, 159, 162, 162, 180, 180, 195, 195, 215, 215, 222, 222, 231, 231, 255, 255, 260, 260, 262, 262, 283, 283, 302, 302, 309, 309, 340, 340, 351, 351, 366, 366, 387, 387, 394, 394, 426, 426, 451, 451, 474, 474, 486, 486, 499, 499, 504, 504, 546, 546, 576, 576, 615, 615, 625, 625, 687, 687, 704, 704, 785, 785, 789, 789]}}, "density_of_states": {"bin_width_cm-1": 50, "percent_of_modes": [3, 7, 7, 8, 11, 9, 8, 7, 7, 7, 5, 5, 4, 3, 2, 5, 1], "percent_imaginary": 1.6}, "mean_frequency_cm-1": null, "zero_point_energy_meV_per_atom": null, "vibrational_entropy_J_per_K_mol_atoms": null, "isochoric_heat_capacity_J_per_K_mol_atoms": null}, "ground_state": {"method": "r²SCAN", "program": "our DFT code", "energy_above_hull_meV_per_atom": 93, "magnetic_order": "none"}, "notes_on_the_results": {"notes": ["For the interpolation, each force constant, apart from the dipoles' part, which is summed by Ewald's method, is shared among its pair's periodic images, with weights that fall as the seventh power of their distance, and the shares are then adjusted to meet Born and Huang's conditions of rotational invariance and zero stress. That leaves the modes at the superlattice's own wavevectors as they were calculated.", "There are imaginary modes at 6 of the 6 wavevectors that were calculated. The lowest calculated mode is 62i cm⁻¹ at q = (1/2, 1/2, 0). It has 68% of its kinetic energy on Sn and 21% on O. Sn moves furthest. So the crystal would distort at 0 K, unless zero-point motion prevents it. Heat can make such a structure stable, which harmonic phonons can't show.", "The sums over the modes don't count as values, since they need every mode to be real. With every imaginary mode, which is 1.6% of all, taken as a real one of the same size, the sums over the zone give a mean frequency of 351 cm⁻¹, a zero-point energy of 65.2 meV per atom, and at 298 K an entropy of 20.9 and a heat capacity of 19.2 J/(K·mol of atoms).", "The dispersion's lines are in the reciprocal axes of the conventional cell, and run from Γ up to the wave that doubles the primitive cell. A point with * is interpolated, which is least sure for the lowest branches, and can make a real mode imaginary, or an imaginary one real. At ζ = 0 the longitudinal modes have their shift for that direction. A mode with * that lies below the lowest calculated one may be the interpolation's own error."]}, "run_times": {"this_property": ["Our DFT code, r²SCAN single point, 182 runs: from 16 s (26 atoms, 72 k-points) to 80 s (52 atoms, 36 k-points) on 16 vCPUs (Intel Xeon), summing to 2.3 h.", "Our DFT code, r²SCAN DFPT permittivity and Born charges with their ground state (26 atoms, 48 k-points, further k-points of its own for the field's response): 5 s on one H100 GPU.", "phonopy, phonon spectrum and thermal properties from given force constants (26 atoms): 16 s on 4 vCPUs (AMD EPYC).", "phonopy, phonon spectrum and thermal properties from given force constants (26 atoms): 2.1 min on 1 vCPU (Intel Xeon).", "phonopy, phonon density of states from given force constants (26 atoms): 39 s on 1 vCPU (Intel Xeon).", "phonopy, phonon dispersion from given force constants (26 atoms): 1 s on 1 vCPU (Intel Xeon).", "Together these used 36 vCPU-hours and 5 s of an H100."]}}